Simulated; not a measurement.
{"formula": "La3SiTe2", "space_group": "Immm", "property": "orbital make-up of the electronic states", "method": {"name": "r²SCAN+rVV10, with Löwdin's projections of the states", "program": "our DFT code", "known_error": "In our tests on 61 crystals, our DFT code and VASP agreed within 0.05 eV on a centre and 1 point on a share nine times in ten, but another choice of orbitals often changes a share by 10 to 60% of itself, and typically moves a centre by 0.1 eV, or by 0.3 for an early metal's d and 0.7 for a metal's p."}, "notes": ["Our DFT code projects the states on free atoms' orbitals, made orthogonal by Löwdin's method, and our own script averages over energy, so counts and shares are approximate.", "A shell's centre is the mean energy of the middle 80% of its filled states, over all its element's atoms, and its marks are the means around their 10% and 90% points. Its count includes its share of the bonds, so a formally empty shell has one too.", "Energies are from the Fermi level, and states are counted down to −12 eV, or −17 for La 5d, Si 3p, Te 5s and Te 5p. A shell may have gaps between its marks, so its centre is a mean and needn't be a level. Weight in a distant band can pull a mark far out, and the centre too.", "Densities of states are of both spins, and are converged to about 5%, except beside narrow peaks and in dips. Those at the Fermi level are averaged over about 0.1 eV, so beside a steep edge they take in its tail.", "The rest of the states lies in shells that aren't named, such as most elements' outer s, or in no orbital, as between the atoms. Most metals' empty p shells aren't projected on, so their neighbours' counts and shares take in part of that weight.", "The d shell of La is wide enough to take in part of the neighbours' states, so its weight in the filled states and at the Fermi level can be too high.", "The f shell of La is empty in the free atom, so its count is mixed in from other states, and its weight in the filled states and at the Fermi level depends much on the projection.", "These states are calculated without spin–orbit coupling, which would split Te 5p."], "values": {"filled_shells": {"La 5d": {"electrons_per_atom": 2.1, "centre_eV": -2.66, "lower_mark_eV": null, "upper_mark_eV": -0.6}, "La 4f": {"electrons_per_atom": 0.2, "centre_eV": -2.01, "lower_mark_eV": -4.5, "upper_mark_eV": -0.3}, "Si 3p": {"electrons_per_atom": 3.1, "centre_eV": -1.4, "lower_mark_eV": -2.1, "upper_mark_eV": -1.0}, "Te 5s": {"electrons_per_atom": 1.6, "centre_eV": -11.91, "lower_mark_eV": -12.1, "upper_mark_eV": -11.7}, "Te 5p": {"electrons_per_atom": 4.4, "centre_eV": -3.65, "lower_mark_eV": -4.4, "upper_mark_eV": -2.8}}, "states_at_the_fermi_level_per_eV_per_atom": 0.37, "mean_states_per_eV_per_atom_in_ranges_from_the_fermi_level": {"−1.5 to 0 eV": 0.55, "−0.3 to 0 eV": 0.3, "0 to 0.3 eV": 0.44, "0 to 1.5 eV": 0.91}, "shares_at_the_fermi_level_percent": {"La 5d": 74, "La 4f": 11, "Si 3p": 6, "Te 5p": 5, "the rest": 4}, "states_at_the_fermi_level_per_eV_per_atom_of_its_element": {"La 5d": 0.55, "La 4f": 0.079, "Si 3p": 0.14, "Te 5s": 0.002, "Te 5p": 0.056}}, "structure": {"cell": {"a": 4.488, "b": 6.384, "c": 13.726}, "sites": [["La", "2a", 0, 0, 0], ["La", "4i", 0, 0, 0.3499], ["Si", "2d", 0.5, 0, 0.5], ["Te", "4j", 0.5, 0, 0.1718]], "relaxed_in": "r²SCAN+rVV10", "starting_structure": "a guess, made by putting other elements into a structure that a learned potential had relaxed, and scaling its cell"}, "ground_state": {"method": "r²SCAN+rVV10", "program": "our DFT code", "energy_above_hull_meV_per_atom": 15, "magnetic_order": "none"}, "notes_on_the_results": {"notes": ["Part of La 5d lies far down, among the s bands, which pull its lower mark down to −7.4 eV, so that isn't given as a value.", "Within 1.5 eV of the Fermi level the density of states, per eV and atom and averaged over about 0.1 eV, is highest (3.13) at the upper end of that range. Within 1.5 eV of the Fermi level it is lowest (0.10) at −0.75 eV.", "The remaining notes are on the crystal's structure and ground state.", "The crystal lies 15 meV per atom above another structure of this formula, one from Alexandria in space group Fddd."]}, "run_times": {"this_property": ["Our DFT code, r²SCAN+rVV10 single point with density of states (6 atoms, 8×8×8 k-mesh, 16×16×16 k-mesh for the density of states): 28 s on 16 vCPUs (AMD EPYC)."]}}